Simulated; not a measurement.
{"formula": "Zn2(PO4)F", "space_group": "C2/c", "property": "large polarons", "method": {"name": "r²SCAN, by Fröhlich's model and Feynman's solution of it, from the band masses, the Born charges and the vibrations at Γ", "program": "dft", "known_error": "In our tests on six simple semiconductors and halides, the electrons' coupling lay within 20% of the value that follows from measurements in five (listed by Devreese, arXiv:cond-mat/0004497) and was half of it in CuCl (whose measured phonon we took from memory), and holes, edges of d or f bands and compounds of Pb, Bi or Po weren't tested."}, "notes": ["Masses are in electron masses, at the polar phonons' energy from each band edge, and α is the Fröhlich coupling. The model leaves out short-range forces, which can trap a carrier whatever its α.", "Here k is in the reciprocal vectors of the cell that is given.", "The remaining notes are on the crystal's structure and ground state.", "The gap in r²SCAN is typically 20 to 30% too narrow, by our tests."], "caution": "Some of these results are doubtful; see the notes after them.", "values": {"electron_frohlich_coupling": null, "electron_polaron_binding_meV": null, "electron_polaron_mass_m_e": null, "hole_frohlich_coupling": null, "hole_polaron_binding_meV": null, "hole_polaron_mass_m_e": null, "mean_longitudinal_polar_phonon_meV": null}, "structure": {"cell": {"a": 12.875, "b": 6.373, "c": 9.709, "beta": 118.26}, "sites": [["Zn", "8f", 0.0594, 0.2244, 0.0056], ["Zn", "8f", 0.1579, 0.394, 0.3592], ["P", "8f", 0.1742, 0.0986, 0.8066], ["O", "8f", 0.0792, 0.0437, 0.6401], ["O", "8f", 0.1321, 0.2898, 0.8649], ["O", "8f", 0.1925, 0.0834, 0.4201], ["O", "8f", 0.2094, 0.3489, 0.1946], ["F", "8f", 0.0174, 0.3892, 0.3956]], "relaxed_in": "r²SCAN", "starting_structure": "a guess, made by putting other elements into another crystal's structure, and relaxing or resizing it with learned potentials"}, "ground_state": {"method": "r²SCAN", "program": "dft", "energy_above_hull_meV_per_atom": 0, "magnetic_order": "none"}, "notes_on_the_results": {"notes": ["A vibration at Γ is imaginary, at 79i cm⁻¹, so the crystal would distort. That vibration's kinetic energy is 75% F and 20% Zn.", "ε∞ is 2.96. What follows is for the undistorted crystal, and leaves out any vibration that stays imaginary with the long wave's own field. By the others, 1/ε∞ − 1/ε₀, as a mean over directions, is 0.227. The longitudinal polar modes that screen most lie between 28 and 139 meV. One mean stands for them only roughly. Of all this, only ε∞ counts as a value.", "Electrons, at Γ: the conductivity mass is 0.42, and α uses ⟨√m⟩² = 0.42. Summed over the polar modes, α is 2.39, and with a mean phonon of 57 meV the length √(ħ/2mω) is 12.6 Å. The polaron is bound by 141 meV, and its mass is 0.67. None of these numbers for the electrons counts as a value, since the crystal would distort.", "Holes, at the zone-boundary point k = (0.5, 0.5, 0): the conductivity mass is 2.1, and α uses ⟨√m⟩² = 2.4. Summed over the polar modes, α is 5.66, and with a mean phonon of 57 meV the length √(ħ/2mω) is 5.3 Å. The polaron is bound by 361 meV, and its mass is 14. By direction and band, the masses run from about 1.4 to 7.0 or more, so one mass stands for them only roughly. The polaron's binding and mass are unsure, since so strongly coupled a carrier may well trap itself and hop, which a large polaron's model doesn't describe. None of these numbers for the holes counts as a value, since the crystal would distort."]}, "run_times": {"this_property": ["r²SCAN DFPT Γ-point phonons, permittivity and Born charges with their ground state (32 atoms, 30 k-points, further k-points of its own for the field's response): 1.9 min on 16 vCPUs (Intel Xeon).", "r²SCAN single point with band energies, 2 runs (32 atoms, 30 k-points): 28 s (bands at 105 k-points) and 59 s (bands at 189 k-points) on 16 vCPUs (Intel Xeon).", "Together these used 54 vCPU-minutes."]}}